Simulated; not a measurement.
{"conductor": "Ru2Si (space group Pnma)", "space_group": "Pnma (62)", "shape": "a free-standing wire along [010]", "atoms_in_the_bare_cut's_repeat": "Ru6Si3", "nominal_diameter_nm_at_r²SCAN's_lattice": 0.61, "series": ["The wires of Ru2Si (space group Pnma) along [010]"], "about": "The ballistic conductance counts the channels that are open along the current, with the atoms at rest. It's the most that this perfect periodic structure could pass, with ideal contacts, and isn't a resistivity: a real line conducts far less once it's longer than a mean free path, and roughness can scatter its surface's states most.", "method": "Plane-wave PAW DFT in VASP, in r²SCAN, PBEsol and RPBE, at 450 eV, with the datasets Si and Ru_pv, about 11 Å of vacuum and no dipole correction. The structure is r²SCAN's, and in PBEsol and RPBE it's scaled evenly to that method's own bulk volume, without being relaxed again. The self-consistent run, which gives the work function, has a Gaussian smearing of 0.06 eV, and k-points that span 60 Å or more. In its fixed potential we took the bands and their slopes at 64 k-points in r²SCAN, on a mesh that is 4 times as fine near the Fermi level. Our own script then continued each level linearly across its cell of that mesh, found the chemical potential at 300 K, and averaged the number of open channels over the electrons' energies. The bulk's values are calculated likewise, along the same direction. The nominal diameter and cross-section are those of a cylinder that holds the conductor's atoms at the bulk's mean volume for an atom. The excess energy is at 0 K, over as much of the bulk crystal as its atoms make. 1 fΩ m² is 10⁻¹⁵ Ω m², and one quantum is 77.5 µS.", "structure_found_by": "Of the round cuts of about this diameter through the crystal, we took the one that breaks the fewest bonds for its girth and keeps near the formula, by a count of bonds and not by DFT. It keeps r²SCAN's bulk lattice along its axis, in the shortest repeat. PBEsol relaxed all its atoms, both as cut and from a shaken start with no symmetry. The shaken one ended no lower, to within 5 meV, so r²SCAN then relaxed the other. Longer repeats and other packings weren't searched, so it needn't be the lowest form, and a real wire might reconstruct or break up. r²SCAN's relaxation has 0.1 eV of smearing, and k-points that span 80 Å or more. With those it also tried a start with parallel moments and one with mixed signs. The cell is 0.177 eV lower with moments, so it was relaxed again with them, and the other methods start from those. Each method's final run also started from larger moments, whose state is taken, with no further relaxation, if it's over 3 meV lower. r²SCAN was also searched again with its final run's settings, from parallel and mixed moments, and the lowest settled state is taken if it's over 3 meV lower, in that method alone and with no further relaxation. Another magnetic order may be lower still.", "tests": "Our sums gave free electrons' exact conductance within 1% in one, two and three dimensions, but they can miscount at a node or a small gap, usually upwards, unless the mesh there is very fine. Several metals' bulk conductances are within about 1% of those that a second code, our DFT code, gave by another method, and CoSi's and CuAl2's within 3%. A finer mesh moved most tested bulks' by at most about 1%. In six wires, of Cu, Ru, Mo, NiAl, CoSi and NbAs, a cutoff of 600 eV, 5 Å more vacuum or denser k-points in the self-consistent run moved r²SCAN's conductance by at most 1.3%, its excess energy by 0.2% and its work function by 0.09 eV (2%). Two other settings matter more. ", "lab_check": "The conductance hasn't been checked against measurements. The work functions missed our check, on 24 clean faces of ten elements, in films of 1.5 nm or more, against Derry, Kern and Worth's recommended values (as arXiv:1902.07811 quotes them). On average r²SCAN's were 0.28 eV (5.9%) off, PBEsol's 0.20 eV (4.2%) and RPBE's 0.41 eV (8.7%), mostly too low, where our mark was 5%. Their changes between faces were 38 to 43% off, against a mark of 35%, though about 89% had the right sign.", "doubts": ["Some of these results are doubtful; see the notes after them."], "results": {"r²SCAN": {"ballistic_conductance_along": {"[010]": {"in_quanta_of_2e2_over_h": 2.09, "per_area_of_the_cross_section_per_fOhm_m2": 0.555, "the_bulk's_per_fOhm_m2": 0.754, "over_the_bulk's": 0.736, "quanta_with_the_chemical_potential_shifted_by_eV": {"-0.2": 3.09, "-0.1": 2.33, "+0.1": 2.28, "+0.2": 2.24}, "percent_in_the_up_spin": 52, "conductivity_over_the_bulk's_if_all_states_had_one_lifetime": 0.925}}, "density_of_states_at_the_chemical_potential_per_eV_and_atom_of_the_conductor": 0.406, "the_bulk's_density_of_states": 0.721, "work_function_eV": 4.22, "excess_energy_eV_per_atom": 1.425, "excess_energy_per_nominal_surface_J_m2": 2.67, "moments_in_the_atoms'_spheres_muB": {"least": -0.03, "most": 1.6, "sum": 4.44}}, "PBEsol": {"lengths_scaled_by": 0.9958, "ballistic_conductance_along": {"[010]": {"in_quanta_of_2e2_over_h": 3.24, "per_area_of_the_cross_section_per_fOhm_m2": 0.867, "the_bulk's_per_fOhm_m2": 0.751, "over_the_bulk's": 1.15, "quanta_with_the_chemical_potential_shifted_by_eV": {"-0.2": 2.95, "-0.1": 2.75, "+0.1": 4.16, "+0.2": 3.14}, "percent_in_the_up_spin": 50, "conductivity_over_the_bulk's_if_all_states_had_one_lifetime": 0.778}}, "density_of_states_at_the_chemical_potential_per_eV_and_atom_of_the_conductor": 1.07, "the_bulk's_density_of_states": 0.737, "work_function_eV": 4.36, "excess_energy_eV_per_atom": 1.586, "excess_energy_per_nominal_surface_J_m2": 3.0, "moments_in_the_atoms'_spheres_muB": {"least": -0.01, "most": 1.01, "sum": 2.78}}, "RPBE": {"lengths_scaled_by": 1.0103, "ballistic_conductance_along": {"[010]": {"in_quanta_of_2e2_over_h": 2.98, "per_area_of_the_cross_section_per_fOhm_m2": 0.774, "the_bulk's_per_fOhm_m2": 0.739, "over_the_bulk's": 1.05, "quanta_with_the_chemical_potential_shifted_by_eV": {"-0.2": 2.87, "-0.1": 2.68, "+0.1": 2.66, "+0.2": 3.37}, "percent_in_the_up_spin": 56, "conductivity_over_the_bulk's_if_all_states_had_one_lifetime": 1.01}}, "density_of_states_at_the_chemical_potential_per_eV_and_atom_of_the_conductor": 0.876, "the_bulk's_density_of_states": 0.802, "work_function_eV": 4.15, "excess_energy_eV_per_atom": 1.263, "excess_energy_per_nominal_surface_J_m2": 2.32, "moments_in_the_atoms'_spheres_muB": {"least": -0.02, "most": 1.27, "sum": 3.75}}, "PBEsol+SOC": {"no_result": "It's magnetic in PBEsol, and we added spin–orbit coupling only where there are no moments."}}, "agreement_on_the_conductance_per_area": {"[010]": {"range_across_methods_as_percent_of_their_mean": 43, "it_is": "above the bulk's in some methods, and below it in others"}}, "inside_the_wire": {"about": "In r²SCAN. The shares of the conductance along [010] weigh each state by its projections on the atoms' spheres, which favour d orbitals.", "a_bond_joins_atoms_of_the_ideal_cut_within_A": 2.94, "percent_of_the_bulk's_bonds_lost": 41, "mean_change_in_a_bond's_length_percent": -3.4, "widest_distance_across_between_nuclei_A": 5.0, "percent_of_atoms_that_lost_a_bond": 100, "percent_of_the_conductance_on_those": 100}, "structure_in_r²SCAN": {"repeat_A": [[4.0088, 0.0, 0.0]], "currents'_directions": {"[010]": [1.0, 0.0, 0.0]}, "atoms_A": [["Ru", 1.002, 4.065, 7.867], ["Ru", 3.007, 4.936, 6.235], ["Si", 3.007, 2.422, 6.381], ["Ru", 1.002, 3.275, 5.413], ["Si", 3.007, 5.506, 8.509], ["Si", 1.002, 5.728, 5.502], ["Ru", 1.002, 6.533, 7.717], ["Ru", 3.007, 2.862, 8.742], ["Ru", 1.002, 1.574, 7.547]], "their_moments_muB": [0.5, 0.08, -0.03, 0.21, -0.03, -0.03, 0.78, 1.43, 1.61]}, "notes_on_the_results": {"doubts": ["It has moments in r²SCAN, unlike the bulk in these runs. r²SCAN tends to overestimate a metal's moments, so they may be too large or spurious.", "In r²SCAN a start from larger moments didn't settle or gave no result."]}, "run_times": ["r²SCAN relaxation of a bulk crystal, in VASP, 2 runs (12 atoms): 245 to 677 s each on 16 vCPUs (AMD EPYC).", "r²SCAN bands of a bulk crystal, in VASP (12 atoms): 1,125 s on 32 vCPUs (AMD EPYC).", "PBEsol relaxation of a bulk crystal, in VASP, which ended unfinished (12 atoms): 530 s on 16 vCPUs (Intel Xeon).", "PBEsol relaxation of a bulk crystal, in VASP (12 atoms): 168 s on 16 vCPUs (AMD EPYC).", "PBEsol bands of a bulk crystal, in VASP (12 atoms): 835 s on 32 vCPUs (AMD EPYC).", "RPBE relaxation of a bulk crystal, in VASP, 2 runs (12 atoms): 125 to 547 s each on 16 vCPUs (AMD EPYC, Intel Xeon).", "RPBE bands of a bulk crystal, in VASP (12 atoms): 898 s on 32 vCPUs (Intel Xeon).", "PBEsol bands with spin–orbit coupling of a bulk crystal, in VASP (12 atoms): 3,852 s on 32 vCPUs (AMD EPYC).", "PBEsol relaxation of a wire, in VASP, 2 runs (9 atoms): 425 to 462 s each on 16 vCPUs (AMD EPYC).", "r²SCAN relaxation of a wire, in VASP, 2 runs (9 atoms): 474 to 1,438 s each on 16 vCPUs (AMD EPYC).", "r²SCAN single point of a wire, in VASP, 5 runs (9 atoms): 475 to 1,618 s each on 16 vCPUs (AMD EPYC, Intel Xeon).", "r²SCAN relaxation of a wire, in VASP, which ended unfinished (9 atoms): 2,064 s on 16 vCPUs (AMD EPYC).", "r²SCAN bands of a wire, in VASP (9 atoms): 2,168 s on 16 vCPUs (AMD EPYC).", "r²SCAN single point of a bulk crystal, in VASP (12 atoms): 691 s on 16 vCPUs (Intel Xeon).", "PBEsol bands of a wire, in VASP (9 atoms): 870 s on 16 vCPUs (Intel Xeon).", "PBEsol single point of a wire, in VASP (9 atoms): 187 s on 16 vCPUs (Intel Xeon).", "PBEsol single point of a bulk crystal, in VASP (12 atoms): 591 s on 16 vCPUs (Intel Xeon).", "RPBE bands of a wire, in VASP (9 atoms): 734 s on 16 vCPUs (AMD EPYC).", "RPBE single point of a wire, in VASP (9 atoms): 130 s on 16 vCPUs (Intel Xeon).", "RPBE single point of a bulk crystal, in VASP (12 atoms): 493 s on 16 vCPUs (AMD EPYC)."]}